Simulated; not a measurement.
{"formula": "Rb4NpPu3S8", "space_group": "R-3m", "property": "relaxed structure and formation energy", "method": {"name": "r²SCAN+rVV10", "program": "dft", "known_error": "On compounds of Pa to Cm in our tests, with or without rVV10, it missed over 50 measured formation enthalpies by 0.07 to 0.08 eV per atom and 147 volumes by 2.2% on average."}, "notes": ["A learned potential took the relaxation's first steps, and DFT finished it. No distortion of lower symmetry was looked for, except any that an order of spins or orbitals brings, so the crystal may be unstable against one.", "The values with spin–orbit coupling rest on a further run, with no atom moved and the spins started along c. All the others leave it out. With Pa to Cm we haven't tested the coupling's effect on the formation energy against measurement, and it can differ much between functionals and between programs.", "The hull is built from a list of measured and predicted phases of these elements, in the same method. Most of those were relaxed by a learned potential and then loosely by DFT, which in a few left the potential's cell as it was.", "In our tests the cohesive energies of Th to Cm missed by up to 1 eV per atom.", "The density takes Pu's mass number as 244.", "A label such as Rb1 counts that element's sites, in the structure's order.", "The formation energy is relative to bcc Rb, α-Np, distorted δ-Pu (not its usual form, antiferromagnetic in r²SCAN+rVV10, unlike the real metal) and orthorhombic S₈.", "Our list of phases has no other structure of this formula, so none was compared.", "A partly filled 5f shell has several states in r²SCAN, and a calculation can end in one that is up to 0.1 eV per atom above the lowest, with another gap and another ranking of the magnetic orders.", "The moments on neptunium and plutonium are the spins alone, without the orbital moment, which opposes the spin and is usually as large or larger. The real moments on neptunium and plutonium, and their order, may be quite different, or they may vanish. With five 5f electrons plutonium's real moment is about 1 μB at most, and with six it is zero, so a larger spin here doesn't mean a larger real moment.", "Neptunium and plutonium have no stable isotopes, so this crystal is radioactive.", "r²SCAN+rVV10 can choose the wrong magnetic order, or give one to a crystal that really has none."], "values": {"formation_energy_eV_per_atom": -1.951, "energy_above_hull_meV_per_atom": 0, "cohesive_energy_eV_per_atom": 4.7, "band_gap_eV": 0.61, "density_g_per_cm3": 5.72, "volume_Å3_per_atom": 28.45, "magnetic_order": "ferromagnetic", "kind_of_order_is_decided_in_this_method": null, "net_moment_μB_per_formula_unit": 19.0, "formation_energy_with_spin_orbit_eV_per_atom": -1.925, "band_gap_with_spin_orbit_eV": 0.52, "dimensions_of_bonding": 3, "is_polar": false, "nearest_neighbours_Å": {"Np–S": 2.82, "Pu–S": 2.82, "Rb–S": 3.33}, "neighbours": {"Rb1": "6 S at 3.33 Å [RbS₆ octahedron, angles 78 to 102°]", "Rb2": "6 S (4 at 3.33 and 2 at 3.34 Å) [RbS₆ octahedron, angles 77 to 103°]", "Np": "6 S at 2.82 Å [NpS₆ octahedron, angles 85 to 95°]", "Pu": "6 S (2 at 2.82 and 4 at 2.83 Å) [PuS₆ octahedron, angles 85 to 95°]", "S1": "3 Pu at 2.82 Å and 3 Rb at 3.34 Å", "S2": "1 Np at 2.82 Å, 2 Pu at 2.83 Å and 3 Rb at 3.33 Å"}, "lowest_mixture_of_other_formulas": [{"formula": "Rb3NpPu2S6", "space_group": "C2/m", "share_of_atoms": 0.75, "formation_energy_eV_per_atom": -1.948, "structure_is_from": "Alexandria"}, {"formula": "RbPuS2", "space_group": "R-3m", "share_of_atoms": 0.25, "formation_energy_eV_per_atom": -1.953, "structure_is_by_analogy": true}], "energy_above_that_mixture_meV_per_atom": -2}, "structure": {"cell": {"a": 8.333, "c": 22.705}, "sites": [["Rb", "3a", 0, 0, 0], ["Rb", "9e", 0.5, 0, 0], ["Np", "3b", 0, 0, 0.5], ["Pu", "9d", 0.5, 0, 0.5], ["S", "6c", 0, 0, 0.2314], ["S", "18h", 0.1664, 0.8336, 0.5653]], "relaxed_in": "r²SCAN+rVV10", "before_relaxation": {"source": "a calculated one from the Alexandria database", "space_group": "R-3m", "cell": {"a": 8.312, "c": 22.93}, "sites": [["Rb", "3a", 0, 0, 0], ["Rb", "9e", 0.5, 0, 0], ["Np", "3b", 0, 0, 0.5], ["Pu", "9d", 0.5, 0, 0.5], ["S", "6c", 0, 0, 0.2295], ["S", "18h", 0.1658, 0.8342, 0.5637]]}}, "notes_on_the_results": {"notes": ["Through its 6 S, Np shares edges with 6 Pu. Through its 6 S, Pu shares edges with 2 Np and 4 Pu. That count leaves out Rb.", "Whether the band gap is direct is left open, since the calculated cell is nearly 4 copies of a smaller one, whose bands it folds together. r²SCAN puts the filled 5f levels of neptunium and plutonium too high and the empty ones too low, so the real gap may be much wider than r²SCAN's.", "Spin–orbit coupling changes the gap by at most a third, and on average narrows the direct gaps by under a third of the least one, so the bands are taken not to be inverted by it.", "A run with spin–orbit coupling can settle in several states, so it was started both afresh and from the saved density of a run without the coupling. The start from the density gives the values with the coupling, since it ended 67 meV per Np or Pu atom below the fresh start, which had no gap, or one under 0.05 eV. The run without the coupling on the same k-mesh was started from the saved density too, since a fresh one doesn't reliably find the ground state. These starts can't rule out a still lower state. Each run that read the density was on the DFT code, and its time includes a repeat of the run that saved it.", "The runs that ranked the magnetic orders may have filled the f orbitals differently. Another order may be as low or lower, so the one that is given isn't established."]}, "run_times": {"relaxation_and_ground_state": ["The learned potential PET-OMat, first guess at the structure, which DFT may not use (16 atoms): 8 s on 4 vCPUs (AMD EPYC).", "r²SCAN+rVV10 single point (16 atoms, 25 k-points, spin-polarised): 2.7 min on 4 vCPUs (Intel Xeon).", "r²SCAN+rVV10 single point, 19 runs (spin-polarised): from 42 s (16 atoms, 50 k-points, light settings) to 68 min (64 atoms, 64 k-points) on 16 vCPUs, summing to 2.8 h.", "r²SCAN+rVV10 relaxation, 2 runs (spin-polarised): 3.1 min (16 atoms, 50 k-points, 5 steps) and 27 min (64 atoms, 12 k-points, 4 steps) on 16 vCPUs (Intel Xeon).", "r²SCAN+rVV10 relaxation (16 atoms, 256 k-points, spin-polarised, 4 steps): 19 min on 32 vCPUs (Intel Xeon).", "r²SCAN+rVV10 relaxation, with its SCF unconverged (16 atoms, 256 k-points, spin-polarised): 6.4 min on 16 vCPUs (Intel Xeon).", "r²SCAN+rVV10 single point with band energies, 3 runs (16 atoms, spin-polarised): from 49 s (3×3×3 k-mesh, bands at 13 k-points) to 3.4 min (256 k-points, bands at 16 k-points) on 16 vCPUs (Intel Xeon), summing to 6.8 min.", "r²SCAN+rVV10 single point with band energies, 2 runs (16 atoms, bands at 13 k-points, spin-polarised): 5.3 min (3×3×3 k-mesh) and 5.4 min (4×4×4 k-mesh) on 4 vCPUs (Intel Xeon).", "r²SCAN+rVV10+SOC single point with band energies (16 atoms, 3×3×3 k-mesh, bands at 13 k-points): 4.5 min on 16 vCPUs (Intel Xeon).", "r²SCAN+rVV10+SOC single point with band energies, 2 runs (16 atoms, 3×3×3 k-mesh): 21 min (bands at 13 k-points) and 38 min (with a search for the band edges over many further k-points) on 4 vCPUs (Intel Xeon).", "Together these used 72 vCPU-hours."]}}